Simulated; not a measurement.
{"material": "amorphous SiO₂/largely crystalline HfO₂ with an oxide layer of 50% Lu and 50% V", "family": "dipole layers between amorphous silica and largely crystalline hafnia", "design": {"dopant": "V", "codopant": "Lu", "share": 50}, "added_cations_1e14_per_cm2": {"Lu": 3.63, "V": 3.63}, "method": "Learned potentials made this structure. NEP89 quenched the two films, and PET-MAD relaxed them, and then, with every mass set to 25 u, melted the middle of the stack at 5000 K, held it at 3200 K for 4.5 ps, cooled it to 1400 K in 9 ps and then to 100 K, and relaxed it. r²SCAN at 500 eV (PAW, Γ point, dipole correction) then relaxed it for up to 12 steps, towards 0.12 eV/Å. Atoms tagged 0 stayed where the potentials put them, and those tagged 2 moved as one body. The undoped stacks' and crystalline oxides' values were calculated beforehand in the DFT code, with the same PAW files. A threshold shift is the vacuum step of a blank, which is the same stack with a layer of HfO₂, less this stack's.", "check_against_measurements": "This method missed its check: for six elements, differences between mean shifts were 0.32 V off, where 0.25 was allowed and predicting no change gives 0.44. That supports a large change's direction, and not its size. The other quantities are unchecked. No measured shift was compared for Lu. No measured shift was compared for V.", "limits": "There is no silicon channel, gate metal or fixed charge, and the layer was put at the interface by hand. The potentials have no explicit long-range electrostatics. PET-MAD's energies favour large dipoles more than r²SCAN's do, so it probably exaggerates differences between layers. The slab's free faces can set its gap. The melt's height is fixed by an assumed volume for each oxide, which the added thickness mostly repeats.", "note": "This is one small glass. Its step scatters from glass to glass by 0.6 to 1.2 V, depending on the layer, so only the mean of many is a prediction. A state's shares are as the DFT code divides it among the atoms, and another division would give other shares.", "zero_of_the_shifts": "The blank only adds HfO₂ to HfO₂, which should shift nothing, yet its vacuum step lies 0.26 ± 0.05 V from that of the stack with no layer, for an unknown cause. So the zero of these shifts is unsure by about that much, and those from the blank were mostly more negative than the measured ones. This layer's mean shift is negative from the blank and positive from the stack with no layer, so the calculation doesn't show which way it moves a threshold.", "threshold_shift_of_all_cells_V": {"mean": -0.132, "standard_error": 0.076, "cells": 128, "mean_from_the_stack_with_no_layer": 0.132}, "r2SCAN": {"vacuum_step_hafnia_less_silica_eV": -0.839, "slab_gap_eV": 1.943, "highest_filled_state_shares": {"O": 0.95, "Si": 0.0, "Hf": 0.04, "V": 0.0, "Lu": 0.01}, "lowest_empty_state_shares": {"O": 0.27, "Si": 0.0, "Hf": 0.01, "V": 0.71, "Lu": 0.0}, "threshold_shift_V": -0.438, "largest_force_left_eV_per_angstrom": 0.081, "dopants": {"Lu": {"effective_coordination_number": 5.11, "oxygen_bond_angstrom": 2.2, "share_of_its_oxygens_on_Si": 0.37, "share_of_its_oxygens_on_Hf": 0.47}, "V": {"effective_coordination_number": 3.8, "oxygen_bond_angstrom": 1.704, "share_of_its_oxygens_on_Si": 0.14, "share_of_its_oxygens_on_Hf": 0.43}}, "Si_O_Si_bridges": 44, "oxygens_on_one_Si": 8, "O_O_bonds": 0}, "structure_from_the_learned_potentials": {"cell_angstrom": [10.5, 10.5, 30.0], "elements": "O O O O O O Si O Si Si Si O O O O O Si Si Si O O O O O O Si Si Si O O O Si O O O O Si O O O O Si O O O O Si Si O O Si Si O O Si O O O O O Si Si Si Si O O O Si O O O Si O O Hf O O Hf Hf Hf O O O Hf O O O O Hf O O O Hf O O Hf O O O O Hf O Hf O O Hf O O O O O O Hf Hf Hf O Hf Hf O O O Hf Hf O Hf O O O Hf O Hf O O O O O O O O Hf Hf O O Hf O O O O O V O Lu O O O O V O Lu O Lu Lu O V O O O V", "tags": "010001100100101110101101100111011110100001101111011100001100000110101010222211121121122122122121222111221222211122111111122211121211212121222211111111111111111111111111", "positions_angstrom": [[2.609, 7.785, 8.484], [7.109, 4.019, 14.052], [5.663, 5.964, 8.701], [4.306, 8.141, 6.536], [8.296, 1.01, 6.372], [8.199, 8.835, 12.317], [9.254, 3.728, 11.727], [8.242, 5.737, 7.696], [5.286, 4.387, 8.635], [10.43, 5.652, 13.974], [10.488, 8.053, 6.65], [6.395, 3.799, 7.625], [4.158, 8.592, 16.718], [2.153, 3.563, 5.916], [4.972, 3.932, 10.157], [1.175, 9.604, 9.806], [3.546, 4.054, 10.958], [8.825, 5.439, 6.209], [1.302, 8.058, 9.392], [3.838, 4.085, 7.973], [4.927, 0.955, 10.55], [3.398, 5.45, 11.736], [0.274, 1.742, 6.206], [8.802, 2.408, 12.794], [5.384, 6.022, 14.067], [6.728, 1.001, 6.702], [0.624, 3.317, 6.45], [5.036, 7.355, 13.16], [7.714, 7.185, 9.973], [9.764, 0.542, 10.936], [6.477, 1.127, 8.33], [5.82, 0.138, 9.477], [9.492, 6.912, 14.316], [6.828, 9.686, 10.324], [6.094, 1.942, 12.668], [6.797, 8.0, 7.72], [0.944, 3.22, 9.504], [1.538, 8.068, 6.132], [9.853, 0.628, 8.4], [2.889, 5.972, 6.46], [6.051, 10.086, 6.279], [2.348, 6.641, 12.139], [1.339, 1.666, 9.625], [4.785, 4.361, 5.556], [5.576, 8.598, 14.098], [2.19, 4.034, 10.093], [4.63, 1.524, 12.032], [0.261, 0.439, 9.725], [9.567, 6.902, 5.912], [10.112, 3.467, 10.419], [7.223, 8.296, 11.095], [6.072, 4.864, 15.035], [9.976, 4.324, 5.88], [4.895, 9.647, 8.6], [7.15, 6.618, 8.513], [6.222, 2.207, 5.719], [0.973, 10.44, 13.139], [1.536, 7.22, 10.812], [7.487, 4.775, 5.447], [0.604, 3.731, 8.004], [3.409, 4.463, 6.439], [5.507, 8.925, 7.282], [6.265, 3.812, 6.005], [7.23, 3.066, 12.777], [5.985, 7.503, 11.851], [0.049, 7.833, 8.301], [7.638, 3.945, 11.446], [2.859, 7.511, 6.9], [9.865, 4.863, 12.634], [9.984, 9.557, 6.301], [8.75, 10.244, 15.004], [9.77, 0.587, 6.793], [8.885, 3.672, 22.539], [1.892, 8.923, 22.546], [7.136, 10.336, 23.025], [3.636, 1.277, 24.554], [0.331, 4.944, 20.891], [3.478, 1.166, 18.957], [1.808, 3.449, 20.461], [5.387, 2.424, 24.127], [6.856, 8.252, 16.287], [2.596, 4.957, 15.969], [3.641, 8.968, 24.505], [8.94, 0.705, 16.947], [7.503, 2.142, 16.786], [1.889, 6.201, 22.737], [7.138, 6.527, 24.549], [10.448, 4.623, 15.23], [7.137, 5.086, 23.023], [1.888, 3.673, 22.542], [1.367, 6.198, 13.339], [5.39, 3.67, 22.54], [3.637, 10.336, 23.028], [7.147, 9.947, 20.885], [8.887, 8.921, 22.543], [7.699, 7.448, 17.971], [0.139, 6.527, 24.551], [5.386, 0.949, 22.739], [7.138, 1.278, 24.549], [7.143, 2.264, 20.804], [10.172, 6.004, 19.327], [10.156, 2.224, 16.656], [8.886, 2.424, 24.124], [3.639, 3.719, 24.499], [6.06, 7.661, 19.183], [1.89, 7.672, 24.129], [1.888, 0.951, 22.738], [0.137, 1.279, 24.551], [3.639, 6.525, 24.549], [3.546, 4.883, 20.844], [9.182, 6.232, 17.515], [9.129, 4.056, 18.929], [0.138, 10.338, 23.027], [3.638, 5.086, 23.023], [8.918, 9.546, 20.059], [0.235, 9.857, 20.837], [5.485, 3.177, 20.514], [4.699, 6.167, 19.816], [1.914, 2.513, 18.671], [1.197, 5.0, 18.122], [3.853, 0.482, 12.995], [5.388, 7.673, 24.125], [1.888, 2.424, 24.127], [0.137, 8.969, 24.502], [5.326, 9.298, 20.259], [3.546, 10.255, 20.834], [8.47, 9.29, 18.028], [8.888, 0.948, 22.737], [1.982, 8.844, 20.428], [5.386, 8.921, 22.54], [5.419, 2.149, 16.719], [9.044, 0.948, 19.102], [5.388, 6.198, 22.734], [0.341, 2.236, 20.92], [7.135, 8.97, 24.499], [3.461, 1.575, 16.9], [7.138, 3.72, 24.501], [0.381, 9.962, 16.846], [0.135, 3.72, 24.498], [0.137, 5.088, 23.024], [8.888, 7.673, 24.128], [8.888, 6.2, 22.737], [8.786, 7.465, 19.799], [9.032, 2.62, 20.285], [1.108, 7.37, 19.513], [3.829, 5.964, 18.054], [5.067, 3.706, 15.554], [2.366, 9.819, 18.532], [3.478, 7.649, 12.804], [1.861, 9.29, 16.881], [7.009, 5.398, 16.235], [1.666, 2.939, 16.554], [5.656, 0.274, 15.831], [2.512, 9.875, 15.319], [1.662, 7.566, 16.738], [6.27, 5.017, 20.329], [2.323, 0.472, 13.966], [3.814, 7.789, 20.519], [8.862, 4.158, 16.706], [3.582, 2.307, 20.657], [8.059, 8.318, 14.436], [9.395, 0.244, 12.886], [1.956, 1.954, 14.556], [5.393, 9.119, 15.826], [5.188, 0.061, 18.783], [3.655, 2.814, 11.987], [5.08, 2.766, 18.57], [2.327, 5.95, 17.227]]}, "structure_after_r2SCAN": {"cell_angstrom": [10.5, 10.5, 30.0], "elements": "O O O O O O Si O Si Si Si O O O O O Si Si Si O O O O O O Si Si Si O O O Si O O O O Si O O O O Si O O O O Si Si O O Si Si O O Si O O O O O Si Si Si Si O O O Si O O O Si O O Hf O O Hf Hf Hf O O O Hf O O O O Hf O O O Hf O O Hf O O O O Hf O Hf O O Hf O O O O O O Hf Hf Hf O Hf Hf O O O Hf Hf O Hf O O O Hf O Hf O O O O O O O O Hf Hf O O Hf O O O O O V O Lu O O O O V O Lu O Lu Lu O V O O O V", "tags": "010001100100101110101101100111011110100001101111011100001100000110101010222211121121122122122121222111221222211122111111122211121211212121222211111111111111111111111111", "positions_angstrom": [[2.609, 7.785, 8.484], [7.062, 4.186, 13.824], [5.663, 5.964, 8.701], [4.306, 8.141, 6.536], [8.296, 1.01, 6.372], [8.169, 8.835, 12.244], [9.211, 3.745, 11.618], [8.242, 5.737, 7.696], [5.286, 4.387, 8.635], [10.394, 5.674, 13.839], [10.488, 8.053, 6.65], [6.395, 3.799, 7.625], [4.021, 8.749, 16.465], [2.153, 3.563, 5.916], [4.953, 3.957, 10.158], [1.19, 9.625, 9.773], [3.516, 4.113, 10.934], [8.825, 5.439, 6.209], [1.293, 8.076, 9.37], [3.838, 4.085, 7.973], [4.888, 1.002, 10.488], [3.386, 5.519, 11.689], [0.274, 1.742, 6.206], [8.718, 2.465, 12.696], [5.329, 6.166, 13.906], [6.728, 1.001, 6.702], [0.624, 3.317, 6.45], [4.965, 7.477, 13.0], [7.735, 7.2, 9.948], [9.752, 0.585, 10.886], [6.477, 1.127, 8.33], [5.8, 0.161, 9.461], [9.419, 6.898, 14.167], [6.846, 9.745, 10.286], [6.029, 2.013, 12.589], [6.797, 8.0, 7.72], [0.95, 3.221, 9.493], [1.538, 8.068, 6.132], [9.853, 0.628, 8.4], [2.889, 5.972, 6.46], [6.051, 10.086, 6.279], [2.307, 6.69, 12.072], [1.37, 1.674, 9.618], [4.785, 4.361, 5.556], [5.52, 8.731, 13.901], [2.159, 4.087, 10.076], [4.568, 1.576, 11.961], [0.278, 0.457, 9.707], [9.567, 6.902, 5.912], [10.088, 3.432, 10.347], [7.2, 8.332, 11.021], [6.011, 4.984, 14.828], [9.976, 4.324, 5.88], [4.895, 9.647, 8.6], [7.15, 6.618, 8.513], [6.222, 2.207, 5.719], [0.885, 10.388, 12.977], [1.467, 7.222, 10.763], [7.487, 4.775, 5.447], [0.604, 3.731, 8.004], [3.409, 4.463, 6.439], [5.507, 8.925, 7.282], [6.265, 3.812, 6.005], [7.159, 3.145, 12.624], [5.892, 7.584, 11.677], [0.049, 7.833, 8.301], [7.61, 3.966, 11.27], [2.859, 7.511, 6.9], [9.849, 4.881, 12.498], [9.984, 9.557, 6.301], [8.643, 10.257, 14.859], [9.77, 0.587, 6.793], [8.842, 3.944, 22.18], [1.849, 9.195, 22.187], [7.092, 10.608, 22.665], [3.592, 1.549, 24.194], [0.304, 5.205, 20.562], [3.393, 1.383, 18.648], [1.74, 3.681, 20.103], [5.344, 2.696, 23.768], [6.718, 8.341, 16.125], [2.572, 5.029, 15.644], [3.597, 9.24, 24.145], [8.833, 0.806, 16.742], [7.428, 2.267, 16.535], [1.845, 6.473, 22.377], [7.095, 6.799, 24.189], [10.445, 4.638, 15.084], [7.093, 5.358, 22.664], [1.844, 3.945, 22.183], [1.33, 6.239, 13.261], [5.347, 3.942, 22.181], [3.593, 10.608, 22.669], [7.084, 10.186, 20.545], [8.843, 9.193, 22.183], [7.64, 7.557, 17.772], [0.095, 6.799, 24.192], [5.342, 1.221, 22.38], [7.094, 1.55, 24.19], [7.048, 2.508, 20.477], [10.176, 6.213, 18.984], [10.075, 2.275, 16.384], [8.843, 2.696, 23.765], [3.595, 3.99, 24.139], [6.011, 7.889, 18.941], [1.846, 7.944, 23.769], [1.844, 1.222, 22.379], [0.093, 1.55, 24.192], [3.596, 6.797, 24.19], [3.498, 5.122, 20.477], [9.122, 6.362, 17.227], [9.131, 4.193, 18.648], [0.094, 10.61, 22.668], [3.594, 5.358, 22.664], [8.863, 9.689, 19.809], [0.19, 10.081, 20.502], [5.406, 3.434, 20.166], [4.623, 6.413, 19.454], [1.788, 2.626, 18.368], [1.246, 5.151, 17.888], [3.771, 0.512, 12.874], [5.345, 7.945, 23.765], [1.844, 2.696, 23.767], [0.093, 9.241, 24.143], [5.27, 9.543, 19.916], [3.484, 10.506, 20.469], [8.377, 9.407, 17.793], [8.844, 1.22, 22.377], [1.931, 9.068, 20.093], [5.342, 9.193, 22.181], [5.337, 2.258, 16.44], [8.971, 1.092, 18.859], [5.345, 6.47, 22.375], [0.291, 2.478, 20.641], [7.091, 9.241, 24.14], [3.377, 1.769, 16.568], [7.094, 3.992, 24.142], [0.232, 9.942, 16.636], [0.091, 3.992, 24.139], [0.094, 5.36, 22.665], [8.844, 7.945, 23.768], [8.845, 6.472, 22.378], [8.757, 7.595, 19.545], [8.972, 2.787, 20.021], [1.053, 7.64, 19.098], [3.851, 6.152, 17.655], [5.01, 3.806, 15.268], [2.293, 10.014, 18.214], [3.398, 7.752, 12.69], [1.742, 9.346, 16.655], [6.936, 5.508, 16.035], [1.56, 3.068, 16.242], [5.596, 0.397, 15.552], [2.383, 10.079, 15.181], [1.608, 7.614, 16.347], [6.207, 5.26, 19.908], [2.196, 0.563, 13.762], [3.743, 8.03, 20.175], [8.771, 4.226, 16.491], [3.504, 2.552, 20.333], [7.982, 8.3, 14.337], [9.299, 0.277, 12.814], [1.76, 2.072, 14.229], [5.303, 9.25, 15.621], [5.122, 0.266, 18.398], [3.594, 2.865, 11.947], [4.982, 2.941, 18.257], [2.323, 6.055, 16.877]]}, "run_times": ["melt and quench of 2 cells with the learned potential PET-MAD, 64 runs (168 atoms): 2,407 to 5,410 s each on 4 vCPUs (AMD EPYC, Intel Xeon).", "r²SCAN relaxation, 128 runs (168 atoms): 108 to 1,601 s each on 16 vCPUs (AMD EPYC, Intel Xeon).", "HSE06 single point, 4 runs (168 atoms): 664 to 1,218 s each on 16 vCPUs (AMD EPYC, Intel Xeon)."]}